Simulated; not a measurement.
{"series": "Loss of Cl from SnClₙ as a radical, in the gas", "what_changes": "the number of ligands, n", "about": "These values are gathered from the members' own records, and the series may have further members that aren't given here. A pair of members is compared in the methods that have both. The methods disagree on it if two put it in opposite orders, each by more than any stated margin, and it's otherwise too close to tell if one is within that margin. Signs are counted likewise. A percentage is null where the mean size is within the margin. Agreement between methods doesn't show that they're right.", "quantities": [{"quantity": "the reaction's enthalpy at 298 K, in kJ/mol", "methods_and_checks": ["Single points, in Gaussian bases, on PBE0-D3(BJ) structures, with shared vibrational and spin–orbit terms. CCSD(T) is in a triple-zeta basis, with MP2's correction to quadruple zeta. A member may never have been made. The check that follows covers only the members that are marked as within it. On 36 measured main-group bond enthalpies (nearly all to H, halogens or alkyls, and none of them to Ga or In), ωB97M-V is off by a mean of 10 kJ/mol (3.1%), and passes the marks that were set beforehand."], "members": [{"member": "SnCl4", "note": "It's within the check.", "ωB97M-V": 348.8, "PBE0-D3(BJ)": 341.0, "r²SCAN-D4": 339.5, "ωB97M(2)": 352.1, "CCSD(T)": 346.0}, {"member": "SnCl3", "note": "It's within the check.", "ωB97M-V": 183.2, "PBE0-D3(BJ)": 189.4, "r²SCAN-D4": 199.4, "ωB97M(2)": 176.7, "CCSD(T)": 165.5}, {"member": "SnCl2", "note": "It's within the check. SnCl has a degenerate ground state, whose spin–orbit lowering (about 13 kJ/mol to first order) is treated only roughly, and may be missed in part or wholly. Every method shares that error.", "ωB97M-V": 379.1, "PBE0-D3(BJ)": 379.8, "r²SCAN-D4": 385.0, "ωB97M(2)": 379.2, "CCSD(T)": 372.3}, {"member": "SnCl", "note": "It's within the check. SnCl has a degenerate ground state, whose spin–orbit lowering (about 13 kJ/mol to first order) is treated only roughly, and may be missed in part or wholly. Every method shares that error. Sn has a degenerate ground state, whose spin–orbit lowering (about 31 kJ/mol to first order) is treated only roughly, and may be missed in part or wholly. Every method shares that error.", "ωB97M-V": 365.4, "PBE0-D3(BJ)": 366.0, "r²SCAN-D4": 372.2, "ωB97M(2)": 361.0, "CCSD(T)": 353.0}], "agreement": {"margin": 4.0, "all methods": {"on_each_member's_sign": {"agree": 4, "disagree": 0}, "on_each_pair's_order": {"agree": 6, "disagree": 0}}, "PBE0-D3(BJ) against ωB97M-V": {"on_each_member's_sign": {"agree": 4, "disagree": 0}, "on_each_pair's_order": {"agree": 6, "disagree": 0}, "mean_difference": -0.075, "mean_absolute_difference_as_percent_of_the_mean_size": 1.2, "mean_absolute_difference_in_changes_between_members_as_percent_of_their_mean_size": 7.0}, "r²SCAN-D4 against ωB97M-V": {"on_each_member's_sign": {"agree": 4, "disagree": 0}, "on_each_pair's_order": {"agree": 6, "disagree": 0}, "mean_difference": 4.9, "mean_absolute_difference_as_percent_of_the_mean_size": 3.0, "mean_absolute_difference_in_changes_between_members_as_percent_of_their_mean_size": 12.8}, "ωB97M(2) against ωB97M-V": {"on_each_member's_sign": {"agree": 4, "disagree": 0}, "on_each_pair's_order": {"agree": 6, "disagree": 0}, "mean_difference": -1.88, "mean_absolute_difference_as_percent_of_the_mean_size": 1.1, "mean_absolute_difference_in_changes_between_members_as_percent_of_their_mean_size": 5.6}, "CCSD(T) against ωB97M-V": {"on_each_member's_sign": {"agree": 4, "disagree": 0}, "on_each_pair's_order": {"agree": 6, "disagree": 0}, "mean_difference": -9.92, "mean_absolute_difference_as_percent_of_the_mean_size": 3.1, "mean_absolute_difference_in_changes_between_members_as_percent_of_their_mean_size": 8.3}}}, {"quantity": "the length of the bond that breaks, in Å", "methods_and_checks": ["Relaxed in PBE0-D3(BJ), in the DFT code. On 33 measured gas-phase bond lengths, PBE0-D3(BJ) is off by a mean of 0.009 Å (0.5%), and passes the marks that were set beforehand."], "members": [{"member": "SnCl4", "PBE0-D3(BJ)": 2.29}, {"member": "SnCl3", "PBE0-D3(BJ)": 2.332}, {"member": "SnCl2", "PBE0-D3(BJ)": 2.364}, {"member": "SnCl", "PBE0-D3(BJ)": 2.369}]}]}